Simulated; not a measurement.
{"formula": "Ti5NbSn2", "space_group": "I4/mmm", "property": "relaxed structure and formation energy", "method": {"name": "r²SCAN", "program": "dft", "known_error": "On alloys and other crystals with few anions or none in our tests, it missed measured formation enthalpies by 0.05 eV per atom and volumes by 1.5% on average. Its competing phases and elements may have used any of our builds. Put on one zero, their energies agreed within 0.13 meV per atom in nine of ten, but about one magnetic run in fifty ended in another state."}, "notes": ["A learned potential took the relaxation's first steps, and DFT finished it. No distortion of lower symmetry was looked for, except any that an order of spins or orbitals brings, so the crystal may be unstable against one.", "The values with spin–orbit coupling rest on a further run, with no atom moved and the spins started along c. All the others leave it out.", "The hull is built from a list of measured and predicted phases of these elements, in the same method. Most of those were relaxed by a learned potential and then loosely by DFT, which in a few left the potential's cell as it was.", "In our tests the cohesive energies of 22 transition metals missed by 0.4 eV per atom on average, and a compound carries its elements' errors in proportion.", "The states at the Fermi level are averaged over about 0.1 eV.", "A label such as Ti1 counts that element's sites, in the structure's order.", "The formation energy is relative to ω-Ti (lower in r²SCAN than its usual form), bcc Nb and grey Sn.", "r²SCAN puts grey tin, the reference for Sn, about 0.1 eV per atom too far below white tin, the metal (against the real difference in Mehl et al., arXiv:2010.07168). So a metal's formation energy can be about 0.1 eV too high for each Sn atom, as our fit to measured intermetallics also finds, with a wide scatter. That changes its energy above the hull only where elemental Sn is a competing phase.", "r²SCAN can give a metal moments that are too large, or that the real one lacks, and can choose the wrong order."], "structure": {"cell": {"a": 6.197, "c": 7.506}, "sites": [["Ti", "2a", 0, 0, 0], ["Ti", "8f", 0.25, 0.25, 0.25], ["Nb", "2b", 0, 0, 0.5], ["Sn", "4c", 0, 0.5, 0]], "relaxed_in": "r²SCAN", "before_relaxation": {"source": "a calculated one from the Alexandria database", "space_group": "I4/mmm", "cell": {"a": 6.189, "c": 7.528}, "sites": [["Ti", "2a", 0, 0, 0], ["Ti", "8f", 0.25, 0.25, 0.25], ["Nb", "2b", 0, 0, 0.5], ["Sn", "4c", 0, 0.5, 0]]}}, "values": {"formation_energy_eV_per_atom": -0.311, "energy_above_hull_meV_per_atom": 40, "cohesive_energy_eV_per_atom": 4.86, "band_gap_eV": 0.0, "states_at_fermi_level_per_eV_per_atom": 0.71, "unenhanced_sommerfeld_coefficient_mJ_per_K2_per_mol_of_atoms": 1.68, "density_g_per_cm3": 6.56, "volume_Å3_per_atom": 18.01, "magnetic_order": "ferromagnetic", "kind_of_order_is_decided_in_this_method": true, "net_moment_μB_per_formula_unit": 2.39, "formation_energy_with_spin_orbit_eV_per_atom": -0.312, "band_gap_with_spin_orbit_eV": 0.0, "states_at_fermi_level_with_spin_orbit_per_eV_per_atom": 0.7, "dimensions_of_bonding": 3, "is_polar": false, "nearest_neighbours_Å": {"Ti–Nb": 2.88, "Ti–Sn": 2.88, "Ti–Ti": 2.88}, "neighbours": {"Ti1": "8 Ti at 2.88 Å and 4 Sn at 3.10 Å [cuboctahedron]", "Ti2": "2 Nb at 2.88 Å, 4 Sn at 2.88 Å and 6 Ti (2 at 2.88 and 4 at 3.10 Å) [cuboctahedron]", "Nb": "8 Ti at 2.88 Å and 4 Sn at 3.10 Å [cuboctahedron]", "Sn": "10 Ti (8 at 2.88 and 2 at 3.10 Å) and 2 Nb at 3.10 Å [cuboctahedron]"}, "shortest_distances_of_other_pairs_Å": {"Sn–Sn": 3.75}, "lowest_mixture_of_other_formulas": [{"formula": "Ti2NbSn", "space_group": "Cmcm", "share_of_atoms": 0.5, "formation_energy_eV_per_atom": -0.358, "structure_is_from": "OQMD"}, {"formula": "Ti3Sn", "space_group": "Pm-3n", "share_of_atoms": 0.5, "formation_energy_eV_per_atom": -0.344, "structure_is_by_analogy": true}], "energy_above_that_mixture_meV_per_atom": 40}, "notes_on_the_results": {"notes": ["Another structure of this formula, one from OQMD in space group P-4m2, lies 11 meV per atom below the crystal. That structure has a formation energy of −0.322 eV per atom and 18.3 Å³ per atom, and is listed with 8 atoms in its primitive cell. On its own mesh of k-points, that structure's gap is zero in r²SCAN."]}, "run_times": {"relaxation_and_ground_state": ["The learned potential PET-MAD, first guess at the structure, which DFT may not use (8 atoms): 15 s on 4 vCPUs (AMD EPYC).", "r²SCAN single point, 8 runs: from 9 s (8 atoms, 75 k-points, spin-polarised) to 40 s (8 atoms, 8×8×8 k-mesh, spin-polarised, light settings) on 4 vCPUs, summing to 3.2 min.", "r²SCAN single point, 6 runs (spin-polarised): from 13 s (16 atoms, 192 k-points, light settings) to 89 s (32 atoms, 160 k-points) on 16 vCPUs, summing to 4.2 min.", "r²SCAN relaxation, 2 runs (spin-polarised): 10 s (8 atoms, 7×7×7 k-mesh, 6 steps) and 22 s (16 atoms, 144 k-points, 4 steps) on 16 vCPUs (AMD EPYC).", "r²SCAN single point with band energies (8 atoms, 9×9×9 k-mesh, bands at 150 k-points, spin-polarised): 10 s on 16 vCPUs (AMD EPYC).", "r²SCAN single point with density of states (8 atoms, 5×5×5 k-mesh, 10×10×10 k-mesh for the density of states, spin-polarised): 9 s on 16 vCPUs (AMD EPYC).", "r²SCAN+SOC single point with density of states (8 atoms, 5×5×5 k-mesh, 10×10×10 k-mesh for the density of states): 18 s on 16 vCPUs (AMD EPYC).", "Together these used 99 vCPU-minutes."]}}